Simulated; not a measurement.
{"formula": "RbCoBr3", "space_group": "P6_3/mmc", "property": "band gap", "method": {"name": "HSE06, without phonons or spin–orbit coupling", "program": "dft", "known_error": "In our tests on 44 magnetic insulators of 3d metals, HSE06 missed the measured gap, mostly an edge of absorption, by 0.7 eV on average, and was usually too wide."}, "notes": ["Whether the gap is direct is judged in the zone of the magnetic cell, which is twice as large as the crystal's primitive cell and folds its bands.", "Excitations within a partly filled d shell can absorb light far below this gap.", "The remaining notes are on the crystal's structure and ground state.", "r²SCAN+U+rVV10 can choose the wrong magnetic order, or give one to a crystal that really has none."], "structure": {"cell": {"a": 7.347, "c": 6.195}, "sites": [["Rb", "2c", "1/3", "2/3", 0.25], ["Co", "2a", 0, 0, 0], ["Br", "6h", 0.836, 0.672, 0.25]], "relaxed_in": "r²SCAN+U+rVV10 (U = 2.3 eV on Co)", "starting_structure": "a calculated one from the Materials Project"}, "values": {"band_gap_eV": 3.71, "gap_type": "direct", "least_direct_gap_eV": 3.71, "sizes_of_the_largest_moments_within_atomic_spheres_μB": {"Co": 2.67}}, "measured": ["Measured: ordered moment 3.4 μB (for Co, 4.4 K)."], "ground_state": {"method": "r²SCAN+U+rVV10", "program": "dft", "energy_above_hull_meV_per_atom": 4, "band_gap_eV": 2.58, "magnetic_order": "antiferromagnetic"}, "run_times": {"this_property": ["HSE06 single point with band energies, 2 runs (20 atoms, 18 k-points, spin-polarised): 22 s (bands at 1 k-point) and 33 s (bands at 8 k-points) on 32 vCPUs (AMD EPYC)."]}}